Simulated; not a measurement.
{"formula": "AgBi", "space_group": "P6_3/mmc", "property": "plasma frequency and Fermi velocity", "method": {"name": "r²SCAN+rVV10", "program": "The DFT code and BoltzTraP2 26.3.1", "known_error": "In our tests on 28 metals, its plasma frequencies missed the measured ones by 13% in the median and were mostly too high, most of all in the magnets Fe and FeSn, at 1.7 and 2.6 times the measured."}, "notes": ["BoltzTraP2 interpolated the bands from 7200 irreducible k-points. The sums over the Fermi surface are at 300 K, without spin–orbit coupling. The plasma frequency is Drude's, unscreened. All electrons are taken to have one mean free path λ, which isn't calculated. Correlations that make electrons heavier are left out."], "structure": {"cell": {"a": 4.557, "c": 5.592}, "sites": [["Ag", "2a", 0, 0, 0], ["Bi", "2c", "1/3", "2/3", 0.25]], "relaxed_in": "r²SCAN+rVV10", "starting_structure": "a calculated one from the Alexandria database"}, "values": {"plasma_frequency_eV": 7.58, "rms_fermi_velocity_1e5_m_per_s": 11.4, "resistivity_times_mean_free_path_1e-16_ohm_m2": 10.2, "lowest_plasma_frequency_eV": 7.5, "highest_plasma_frequency_eV": 7.76, "resistivity_times_mean_free_path_along_best_axis_1e-16_ohm_m2": 9.82, "resistivity_times_mean_free_path_along_worst_axis_1e-16_ohm_m2": 10.4}, "ground_state": {"method": "r²SCAN+rVV10", "program": "dft", "energy_above_hull_meV_per_atom": 115, "magnetic_order": "none"}, "notes_on_the_results": {"notes": ["The plasma frequency is 7.50 eV in the ab plane and 7.76 along c, with a root mean square of 7.58. On their own k-mesh, these sums have 0.42 states per eV and atom at the Fermi level.", "The resistivity times λ is 10.4 × 10⁻¹⁶ Ω m² in the ab plane and 9.82 along c, with a harmonic mean of 10.2."]}, "run_times": {"this_property": ["r²SCAN+rVV10 single point with band energies, 7 runs (4 atoms, 567 k-points): from 8 s (bands at 70 k-points) to 19 s (bands at 320 k-points) on 4 vCPUs, summing to 85 s.", "r²SCAN+rVV10 single point with band energies, 8 runs (4 atoms, 567 k-points): from 6 s (bands at 396 k-points) to 16 s (bands at 1,800 k-points) on 16 vCPUs, summing to 84 s.", "BoltzTraP2, band interpolation and Boltzmann transport, 5 runs (4 atoms, 5 bands): from 9 s (70 irreducible k-points) to 67 s (2,618 irreducible k-points) on 4 vCPUs, summing to 1.9 min.", "BoltzTraP2, band interpolation and Boltzmann transport (4 atoms, 5 bands, 7,200 irreducible k-points): 6.0 min on 32 vCPUs (AMD EPYC).", "Together these used 3.8 vCPU-hours."]}}